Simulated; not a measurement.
{"formula": "Ca2Au4ZnGe3", "space_group": "P-4m2", "property": "Bader charges", "method": {"name": "r²SCAN, with Bader's analysis of the density", "program": "our DFT code", "known_error": "In our tests on over 100 crystals, our DFT code's and VASP's mean charges of an element differed by 0.01 e in the median, and by about 0.3 e at most, in perchlorates, where our DFT code's match a calculation with all the electrons."}, "notes": ["Sites are numbered by element in the order of the structure's list, and are given only where an element's atoms differ by 0.05 e or more.", "A Bader charge is not an oxidation state: in a salt it's usually smaller, and in an alloy it also counts how the atoms share the space.", "Our own script averages the atoms' charges, and gives any maximum of the density on a bond between two like atoms of a non-metal or metalloid to those atoms.", "Electrons between the atoms, as in an electride, count as an atom's unless the density has a maximum there.", "The values leave out spin–orbit coupling."], "structure": {"cell": {"a": 4.342, "c": 10.734}, "sites": [["Ca", "2g", 0, 0.5, 0.2444], ["Au", "1a", 0, 0, 0], ["Au", "1b", 0.5, 0.5, 0], ["Au", "2g", 0, 0.5, 0.6324], ["Zn", "1c", 0.5, 0.5, 0.5], ["Ge", "1d", 0, 0, 0.5], ["Ge", "2g", 0, 0.5, 0.8639]], "relaxed_in": "r²SCAN", "starting_structure": "a calculated one from the Alexandria database"}, "values": {"mean_charges_e": {"Ca": 1.47, "Au": -0.91, "Zn": 0.4, "Ge": 0.1}, "charges_of_unlike_sites_e": {"Au1": -0.69, "Au2": -0.68, "Au3": -1.13}, "mean_basin_volumes_Å3": {"Ca": 14.5, "Au": 25.4, "Zn": 15.1, "Ge": 18.9}}, "ground_state": {"method": "r²SCAN", "program": "our DFT code", "energy_above_hull_meV_per_atom": 45, "magnetic_order": "none"}, "run_times": {"this_property": ["Our DFT code, r²SCAN single point with Bader charges (10 atoms, 432 k-points): 53 s on 4 vCPUs (Intel Xeon)."]}}